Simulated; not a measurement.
{"formula": "Zr2Zn16In", "space_group": "R3m", "property": "relaxed structure and formation energy", "method": {"name": "r²SCAN", "program": "dft", "known_error": "On alloys and other crystals with few anions or none in our tests, it missed measured formation enthalpies by 0.05 eV per atom and volumes by 1.5% on average. Its competing phases and elements may have used any of our builds. Put on one zero, their energies agreed within 0.13 meV per atom in nine of ten, but about one magnetic run in fifty ended in another state."}, "notes": ["A learned potential took the relaxation's first steps, and DFT finished it. No distortion of lower symmetry was looked for, except any that an order of spins or orbitals brings, so the crystal may be unstable against one.", "The hull is built from a list of measured and predicted phases of these elements, in the same method. Most of those were relaxed by a learned potential and then loosely by DFT, which in a few left the potential's cell as it was.", "In our tests the cohesive energies of 22 transition metals missed by 0.4 eV per atom on average, and a compound carries its elements' errors in proportion.", "The states at the Fermi level are averaged over about 0.1 eV.", "A label such as Zr1 counts that element's sites, in the structure's order.", "The formation energy is relative to ω-Zr (lower in r²SCAN than its usual form), hcp Zn and tetragonal In.", "Our list of phases has no other structure of this formula, so none was compared."], "values": {"formation_energy_eV_per_atom": -0.163, "energy_above_hull_meV_per_atom": 27, "cohesive_energy_eV_per_atom": 2.13, "band_gap_eV": 0.0, "states_at_fermi_level_per_eV_per_atom": 0.22, "unenhanced_sommerfeld_coefficient_mJ_per_K2_per_mol_of_atoms": 0.52, "density_g_per_cm3": 7.74, "volume_Å3_per_atom": 15.17, "magnetic_order": "none", "dimensions_of_bonding": 3, "is_polar": true, "nearest_neighbours_Å": {"Zn–Zn": 2.45, "Zn–In": 2.67, "Zr–Zn": 2.92}, "neighbours": {"Zr1": "18 Zn at 3.04 to 3.46 Å and 1 In at 3.10 Å", "Zr2": "19 Zn at 2.92 to 3.35 Å", "Zn1": "12 Zn (3 at 2.58, 3 at 2.78 and 6 at 3.08 Å), 1 In at 2.67 Å and 1 Zr at 2.92 Å", "Zn2": "9 Zn at 2.45 to 2.78 Å and 3 Zr (1 at 3.09, 1 at 3.31 and 1 at 3.35 Å) [distorted icosahedron]", "Zn3": "9 Zn at 2.54 to 2.68 Å, 1 In at 2.77 Å and 2 Zr at 3.28 and 3.46 Å [icosahedron]", "Zn4": "8 Zn at 2.45 to 2.70 Å, 1 In at 2.89 Å and 3 Zr (1 at 3.08, 1 at 3.24 and 1 at 3.42 Å) [distorted icosahedron]", "Zn5": "9 Zn at 2.54 to 3.08 Å, 2 Zr at 3.04 Å and 1 In at 3.04 Å", "In": "13 Zn at 2.67 to 3.04 Å and 1 Zr at 3.10 Å"}, "lowest_mixture_of_other_formulas": [{"formula": "Zr5Zn39", "space_group": "C2/m", "share_of_atoms": 0.662, "formation_energy_eV_per_atom": -0.203, "structure_is_from": "the Materials Project"}, {"formula": "ZrZn12", "space_group": "I4/mmm", "share_of_atoms": 0.277, "formation_energy_eV_per_atom": -0.151, "structure_is_from": "Alexandria"}, {"formula": "ZrIn6", "space_group": "P6_3/mmc", "share_of_atoms": 0.061, "formation_energy_eV_per_atom": -0.219, "structure_is_from": "our own calculations"}], "energy_above_that_mixture_meV_per_atom": 27}, "structure": {"cell": {"a": 8.83, "c": 12.809}, "sites": [["Zr", "3a", 0, 0, 0], ["Zr", "3a", 0, 0, 0.3217], ["Zn", "3a", 0, 0, 0.5499], ["Zn", "9b", 0.1615, 0.8385, 0.1455], ["Zn", "9b", 0.1612, 0.8388, 0.491], ["Zn", "9b", 0.1771, 0.8229, 0.837], ["Zn", "18c", 0.0007, 0.3127, 0.6575], ["In", "3a", 0, 0, 0.758]], "relaxed_in": "r²SCAN", "before_relaxation": {"source": "a calculated one from the Alexandria database", "space_group": "R3m", "cell": {"a": 8.964, "c": 12.959}, "sites": [["Zr", "3a", 0, 0, 0], ["Zr", "3a", 0, 0, 0.3195], ["Zn", "3a", 0, 0, 0.5482], ["Zn", "9b", 0.1611, 0.8389, 0.1435], ["Zn", "9b", 0.1609, 0.8391, 0.4891], ["Zn", "9b", 0.1782, 0.8218, 0.8362], ["Zn", "18c", 0.0011, 0.3133, 0.6559], ["In", "3a", 0, 0, 0.7577]]}}, "notes_on_the_results": {"notes": ["No lower state came from starting with parallel or opposed spins."]}, "run_times": {"relaxation_and_ground_state": ["The learned potential PET-MAD, first guess at the structure, which DFT may not use (19 atoms): 13 s on 4 vCPUs (Intel Xeon).", "r²SCAN single point, 3 runs (19 atoms): from 19 s (112 k-points, light settings) to 23 s (128 k-points, light settings) on 4 vCPUs (Intel Xeon), summing to 65 s.", "r²SCAN single point, 9 runs: from 8 s (19 atoms, 112 k-points, spin-polarised, light settings) to 93 s (38 atoms, 56 k-points, spin-polarised, light settings) on 16 vCPUs, summing to 3.5 min.", "r²SCAN relaxation (19 atoms, 175 k-points, 5 steps): 26 s on 16 vCPUs (Intel Xeon).", "r²SCAN single point with band energies (19 atoms, 175 k-points, bands at 98 k-points): 54 s on 16 vCPUs (Intel Xeon).", "Together these used 83 vCPU-minutes."]}}